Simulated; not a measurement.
{"formula": "PtIn5", "space_group": "I4/mcm", "property": "orbital make-up of the electronic states", "method": {"name": "r²SCAN, with Löwdin's projections of the states", "program": "our DFT code", "known_error": "In our tests on 61 crystals, our DFT code and VASP agreed within 0.05 eV on a centre and 1 point on a share nine times in ten, but another choice of orbitals often changes a share by 10 to 60% of itself, and typically moves a centre by 0.1 eV, or by 0.3 for an early metal's d and 0.7 for a metal's p."}, "notes": ["Our DFT code projects the states on free atoms' orbitals, made orthogonal by Löwdin's method, and our own script averages over energy, so counts and shares are approximate.", "A shell's centre is the mean energy of the middle 80% of its filled states, over all its element's atoms, and its marks are the means around their 10% and 90% points. Its count includes its share of the bonds, so a formally empty shell has one too.", "Energies are from the Fermi level, and states are counted down to −12 eV, or −17 for In 5s and In 5p. A shell may have gaps between its marks, so its centre is a mean and needn't be a level. Weight in a distant band can pull a mark far out, and the centre too.", "Densities of states are of both spins, and are converged to about 5%, except beside narrow peaks and in dips. Those at the Fermi level are averaged over about 0.1 eV, so beside a steep edge they take in its tail.", "The rest of the states lies in shells that aren't named, such as most elements' outer s, or in no orbital, as between the atoms. Most metals' empty p shells aren't projected on, so their neighbours' counts and shares take in part of that weight.", "These states are calculated without spin–orbit coupling, which would split In 5p and Pt 5d."], "values": {"filled_shells": {"Pt 5d": {"electrons_per_atom": 9.0, "centre_eV": -3.79, "lower_mark_eV": -5.2, "upper_mark_eV": -2.2}, "In 5s": {"electrons_per_atom": 1.1, "centre_eV": -5.44, "lower_mark_eV": -9.1, "upper_mark_eV": -1.2}, "In 5p": {"electrons_per_atom": 1.9, "centre_eV": -3.82, "lower_mark_eV": -8.2, "upper_mark_eV": -0.8}}, "states_at_the_fermi_level_per_eV_per_atom": 0.19, "mean_states_per_eV_per_atom_in_ranges_from_the_fermi_level": {"−1.5 to 0 eV": 0.39, "−0.3 to 0 eV": 0.23, "0 to 0.3 eV": 0.2, "0 to 1.5 eV": 0.37}, "shares_at_the_fermi_level_percent": {"In 5p": 58, "In 5s": 26, "Pt 5d": 11, "the rest": 5}, "states_at_the_fermi_level_per_eV_per_atom_of_its_element": {"Pt 5d": 0.12, "In 5s": 0.058, "In 5p": 0.13}}, "structure": {"cell": {"a": 7.097, "c": 11.021}, "sites": [["Pt", "4a", 0, 0, 0.25], ["In", "4c", 0, 0, 0], ["In", "16l", 0.1501, 0.6501, 0.1423]], "relaxed_in": "r²SCAN", "starting_structure": "a calculated one from the Alexandria database"}, "ground_state": {"method": "r²SCAN", "program": "our DFT code", "energy_above_hull_meV_per_atom": 39, "magnetic_order": "none"}, "notes_on_the_results": {"notes": ["Within 1.5 eV of the Fermi level the density of states, per eV and atom and averaged over about 0.1 eV, is highest (0.52) at +0.95 eV. Within 1.5 eV of the Fermi level it is lowest (0.17) at +0.05 eV.", "The remaining notes are on the crystal's structure and ground state.", "The crystal's relaxation began in space group C2/m with 12 atoms in the primitive cell, and ended within 0.03 Å of the higher symmetry of space group I4/mcm."]}, "run_times": {"this_property": ["Our DFT code, r²SCAN single point with density of states (12 atoms, 7×7×7 k-mesh, 12×12×12 k-mesh for the density of states): 29 s on 16 vCPUs (AMD EPYC)."]}}